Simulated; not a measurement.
{"formula": "LiSrAlSb2", "space_group": "P3m1", "property": "refractive index and optical absorption", "method": {"name": "r²SCAN with spin–orbit coupling, by independent particles, with the shift that would give HSE06's gap without the coupling, and without excitons, local fields or phonons", "program": "dft"}, "notes": ["Optical spectrum by independent particles, in the DFT code with r²SCAN and spin–orbit coupling, on the structure that r²SCAN+rVV10 relaxed, without excitons, local fields or phonons. Each transition is smeared by 0.1 eV, which limits how well an onset is placed.", "The remaining notes are on the crystal's structure and ground state.", "The ground state's two gaps alone don't show whether spin–orbit coupling has inverted the bands.", "With spin–orbit coupling a gap in r²SCAN+rVV10 is usually too narrow, unless the bands are inverted, so it needn't be nearer the real one than the gap without."], "caution": "Some of these results are doubtful; see the notes after them.", "structure": {"cell": {"a": 4.538, "c": 7.779}, "sites": [["Li", "1a", 0, 0, 0], ["Sr", "1b", "1/3", "2/3", 0.3409], ["Al", "1c", "2/3", "1/3", 0.7644], ["Sb", "1a", 0, 0, 0.6301], ["Sb", "1c", "2/3", "1/3", 0.0984]], "relaxed_in": "r²SCAN+rVV10", "starting_structure": "a calculated one from the Materials Project"}, "values": {"refractive_index_at_589_nm": null, "onset_of_direct_absorption_at_1_per_μm_eV": null}, "ground_state": {"method": "r²SCAN+rVV10", "program": "dft", "energy_above_hull_meV_per_atom": 41, "magnetic_order": "none"}, "notes_on_the_results": {"notes": ["Since the unshifted direct gap with the coupling is so narrow, none of the figures in these notes is given as a value.", "Every transition is moved up by 0.15 eV, which without the coupling would make the least direct gap 0.44 eV, as in HSE06. The coupling narrows r²SCAN's least direct gap by 0.20 eV, to 0.09 eV, which the shift makes 0.24 eV. It narrows r²SCAN's band gap by 0.19 eV, and the same change turns the 0.44 eV in HSE06 into 0.24 eV.", "Averaged over polarisations, absorption reaches 1 per μm (10⁴ cm⁻¹) at 0.65 eV, which is 0.41 eV above the band gap of 0.24 eV, and 10 per μm at 2.17 eV. At 589 nm (2.10 eV) it is 7.6 per μm. Direct absorption that is under 1 per μm, but can still matter in a thick piece, begins at the least direct gap of 0.24 eV.", "Some polarisation reaches 1 per μm at 0.43 eV, and at 1.17 eV all of them do, a spread of 0.74 eV. By axis, it is first reached at 0.43 eV across c and 1.17 eV along c.", "Up to 7 eV, the mean ε₂, smoothed by 0.1 eV, has peaks of 1.1 at 0.4 eV, 3.0 at 1.7 eV and 20 at 3.4 eV.", "With the ions held, the mean permittivity is 11.50 in the static limit, for a long-wave index of 3.39 and a birefringence of 0.149. At 589 nm the mean refractive index is 3.82 (3.70 across c and 4.04 along c), with a birefringence of 0.340. That photon's energy lies above the direct gap, so the index there is the real part of a complex one, and can change fast with the wavelength. The mean index rises by 0.4271 from 656 to 486 nm, for an Abbe number of 6.6, which doesn't count, since the crystal absorbs at or near those wavelengths.", "Sunlight (AM1.5G) offers 69.0 mA/cm² above the band gap of 0.24 eV, of which a film 500 nm thick on a mirror, with no reflection at its front, absorbs 57.7. With only the radiative loss of a perfect absorber with that gap, the film's efficiency would be 2.1%.", "Without the coupling, by the same functional and shift, absorption would reach 1 per μm at 0.86 eV, which is 0.42 eV above its band gap of 0.44 eV; the spread between polarisations would be 0.61 eV; at 589 nm the absorption would be 4.8 per μm and the index 3.82; the film's efficiency would be 9.2%.", "The shift exceeds the unshifted direct gap with the coupling, so the strength of the absorption near the edge is uncertain. The coupling could be strong enough here to have inverted the bands, which this crystal's symmetry wouldn't show. If it has, this isn't an ordinary insulator's spectrum. With the coupling the unshifted direct gap is under 0.15 eV. In this sum one k-point at so narrow a gap stands for its whole cell of the mesh, or is missed, so the absorption near the edge and the permittivity can be out several times over.", "The remaining notes are on the crystal's structure and ground state.", "The crystal lies 41 meV per atom above another structure of this formula, one from our own calculations in space group P2/m.", "In r²SCAN+rVV10, a gap as narrow as this crystal's is often half the real one, or less."], "on_the_method": {"known_error": "Our tests don't cover a spectrum that fails its checks."}}, "run_times": {"this_property": ["r²SCAN single point, 2 runs (5 atoms): 7 s (75 k-points) and 14 s (320 k-points) on 4 vCPUs (Intel Xeon).", "r²SCAN single point with band energies, 3 runs (5 atoms, 196 k-points): from 12 s (bands at 3 k-points) to 26 s (bands at 117 k-points) on 4 vCPUs (Intel Xeon), summing to 51 s.", "HSE06 single point with band energies, 2 runs (5 atoms, 144 k-points): 20 s (bands at 1 k-point) and 22 s (bands at 4 k-points) on 16 vCPUs (Intel Xeon).", "r²SCAN+SOC single point with band energies (5 atoms, 144 k-points, with a search for the band edges over many further k-points): 9 s on 16 vCPUs (Intel Xeon).", "r²SCAN+SOC ground state and band symmetries (5 atoms, 144 k-points): 19 s on 16 vCPUs (Intel Xeon).", "r²SCAN+SOC single point with independent-particle optics (5 atoms, 288 k-points, 18,432-point k-mesh for the optics, 108 bands): 8.4 min on 16 vCPUs (Intel Xeon).", "r²SCAN single point with independent-particle optics (5 atoms, 288 k-points, 18,432-point k-mesh for the optics, 54 bands): 43 s on 16 vCPUs (AMD EPYC).", "r²SCAN single point with independent-particle optics (5 atoms, 288 k-points, 54 bands, k·p interpolation between the k-points): 42 s on 4 vCPUs (Intel Xeon).", "Together these used 2.9 vCPU-hours."]}}